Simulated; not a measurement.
{"formula": "La2CuSi", "space_group": "P2_1/m", "property": "electric field gradients and quadrupole couplings", "method": {"name": "r²SCAN", "program": "dft", "known_error": "These runs use the DFT code's usual PAW data, as the ground state did."}, "notes": ["The gradients are for atoms at rest. Vzz is the tensor's principal value of largest size. A coupling is the size of eQVzz/h, for the isotope's tabulated quadrupole moment Q (Stone, IAEA, INDC(NDS)-0833, 2021). A site's number counts its element's sites in the structure's order.", "The gradients are those of the magnetic state, whose order, uneven filling of the orbitals or slight distortion can give a site a gradient or an asymmetry that the structure's symmetry forbids. Where it makes a site's atoms differ, the largest is given. An NQR line leaves out the hyperfine field of that order, which would split it."], "caution": "Some of these results are doubtful; see the notes after them.", "values": {"sites": {"La1": {"Vzz_1e21_V_per_m2": -7.15, "asymmetry": 0.33, "isotope": "139La", "quadrupole_coupling_size_MHz": 35.6, "highest_NQR_line_MHz": 7.55}, "La2": {"Vzz_1e21_V_per_m2": 9.05, "asymmetry": 0.1, "isotope": "139La", "quadrupole_coupling_size_MHz": 45.1, "highest_NQR_line_MHz": 9.65}, "Cu": {"Vzz_1e21_V_per_m2": 6.65, "asymmetry": 0.62, "Vzz_axis": "at 89° to its shortest bond (to Si)", "isotope": "63Cu", "quadrupole_coupling_size_MHz": 35.4, "highest_NQR_line_MHz": 18.8}, "Si": {"Vzz_1e21_V_per_m2": 0.56, "asymmetry": 0.35}}}, "structure": {"cell": {"a": 6.163, "b": 4.201, "c": 8.541, "beta": 110.83}, "sites": [["La", "2e", 0.1979, 0.25, 0.4081], ["La", "2e", 0.7235, 0.25, 0.9472], ["Cu", "2e", 0.1964, 0.25, 0.7659], ["Si", "2e", 0.6399, 0.25, 0.2929]], "relaxed_in": "r²SCAN", "starting_structure": "a calculated one from the Alexandria database"}, "ground_state": {"method": "r²SCAN", "program": "dft", "energy_above_hull_meV_per_atom": 42, "magnetic_order": "ferromagnetic", "kind_of_order_is_decided_in_this_method": false}, "notes_on_the_results": {"notes": ["At La1, La2 and Si, a coarser mesh of k-points may change the gradient by up to a quarter, or by 0.04 × 10²¹ V/m² where it is small.", "The remaining notes are on the crystal's structure and ground state.", "The magnetic order is undecided, since a rougher run with opposed spins, which are slight within the atomic spheres, ended near or below parallel spins and wasn't followed up. DFT often gives a metal weak moments that the real one lacks, so this one's may not be real."]}, "run_times": {"this_property": ["r²SCAN single point with electric field gradients (8 atoms, 1,950 k-points, spin-polarised): 7.7 min on 16 vCPUs (Intel Xeon).", "r²SCAN single point with electric field gradients on a coarser k-mesh as a check (8 atoms, 968 k-points, spin-polarised): 2.8 min on 16 vCPUs (Intel Xeon).", "Together these used 2.8 vCPU-hours."]}}